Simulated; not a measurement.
{"formula": "VMoAs4", "space_group": "Cm", "property": "magnetic ground state among collinear orders", "method": {"name": "r²SCAN", "program": "dft", "known_error": "On metals of V to Ni other than oxides and halides in our tests, it told rightly whether a magnet has a net moment or is an antiferromagnet in 82 of 96, made strong magnets' net moments 14% too large on average, and gave moments to 13 of 22 that have no magnetic order. Its competing phases and elements may have used any of our builds. Put on one zero, their energies agreed within 0.13 meV per atom in nine of ten, but about one magnetic run in fifty ended in another state."}, "notes": ["The moments are spins alone, and a site's is that within a sphere whose radius is about 0.4 of its atom's shortest bond.", "A label such as As2 counts that element's sites, in the structure's order.", "The polarisation is averaged over about 0.1 eV.", "Moments that are too large can reverse the polarisation's sign, as they do in iron.", "In our tests r²SCAN made most magnetic metals' net moments too large, a few by over half. A weak moment can be several times too large, and even a large one may not be real."], "caution": "Some of these results are doubtful; see the notes after them.", "values": {"magnetic_order": "ferromagnetic", "kind_of_order_is_decided_in_this_method": true, "net_moment_μB_per_formula_unit": 0.7, "magnetisation_T": 0.082, "site_moments_μB": {"V": 0.61, "Mo": 0.17, "As2": -0.03, "As3": -0.04, "As4": -0.05}, "spin_polarisation_at_fermi_level_percent": 11, "list_of_orders": [{"order": "parallel spins", "energy_meV_per_magnetic_atom": 0}, {"order": "spins opposed in none of the V–V pairs at 3.31 Å, half at 4.84 Å, none at 6.62 Å and half at 6.85 Å", "energy_meV_per_magnetic_atom": 8.2}, {"order": "spins opposed in none of the V–V pairs at 3.31 Å, all at 4.84 Å, none at 6.62 Å and none at 6.85 Å", "energy_meV_per_magnetic_atom": 10.8}, {"order": "spins opposed in none of the V–V pairs at 3.31 Å, none at 4.84 Å, none at 6.62 Å and all at 6.85 Å", "energy_meV_per_magnetic_atom": 13.3}, {"order": "spins opposed in all of the V–V pairs at 3.31 Å, half at 4.84 Å, none at 6.62 Å and half at 6.85 Å (0.2 μB on V)", "energy_meV_per_magnetic_atom": 37}]}, "structure": {"cell": {"a": 9.09, "b": 3.31, "c": 7.597, "beta": 119.64}, "sites": [["V", "2a", 0, 0, 0], ["Mo", "2a", 0.3126, 0, 0.3984], ["As", "2a", 0.013, 0, 0.6724], ["As", "2a", 0.3045, 0, 0.7371], ["As", "2a", 0.5581, 0, 0.2992], ["As", "2a", 0.7515, 0, 0.0933]], "relaxed_in": "r²SCAN", "starting_structure": "a calculated one from the Open Quantum Materials Database"}, "ground_state": {"method": "r²SCAN", "program": "dft", "energy_above_hull_meV_per_atom": 0}, "notes_on_the_results": {"notes": ["By their coarse meshes of k-points, the list's energies can be several meV off.", "This is the lowest state found from nine collinear starts. The list's distances and energies, per V, are from rougher runs with fewer k-points, on the structure relaxed from parallel spins. With the two compared states relaxed and with the full k-points, the best other state of short period (spins opposed in none of the pairs at 3.31 Å, all at 4.84 Å, none at 6.62 Å and none at 6.85 Å) lies 11.2 meV per V higher. An order that turns over less often, as with two layers up and two down, or unevenly, as with one spin in four, lies closer to parallel spins, at +8.5 meV per V with the full k-points, but isn't counted as the best other state. The list leaves out further states, from +14.2 up."]}}